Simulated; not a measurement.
{"formula": "HfNi9Sn2", "space_group": "P4/mmm", "property": "Mössbauer parameters", "of": {"nucleus": "119Sn"}, "method": {"name": "r²SCAN", "program": "dft", "known_error": "In our tests its isomer shifts missed 27 measured ones by 0.12 mm/s on average, and its splittings were typically a quarter off, and too large for tin(II)."}, "notes": ["The parameters are for atoms at rest. Velocities are for the γ ray of 23.87 keV. The splitting has the sign of eQVzz, for the excited level's tabulated quadrupole moment Q of −132 mb (Stone, IAEA, INDC(NDS)-0833, 2021).", "The isomer shift is against CaSnO₃ or SnO₂, from the density at the nucleus by a straight line that is fitted to the measured shifts of 27 sites. How well it ranks similar crystals hasn't been tested.", "Spin–orbit coupling is left out, which can move the gradients at and beside Hf and Sn. In our tests it moved some heavy elements' by next to nothing, and Bi's in Bi₂Se₃ by over half."], "values": {"sites": {"Sn": {"isomer_shift_mm_per_s": 1.39, "quadrupole_splitting_mm_per_s": -0.05, "Vzz_1e21_V_per_m2": 0.63, "asymmetry": 0, "Vzz_axis": "along c"}}}, "structure": {"cell": {"a": 3.698, "c": 11.017}, "sites": [["Hf", "1a", 0, 0, 0], ["Ni", "1c", 0.5, 0.5, 0], ["Ni", "2e", 0, 0.5, 0.5], ["Ni", "2h", 0.5, 0.5, 0.3347], ["Ni", "4i", 0, 0.5, 0.1664], ["Sn", "2g", 0, 0, 0.3331]], "relaxed_in": "r²SCAN", "starting_structure": "a calculated one from the Alexandria database"}, "ground_state": {"method": "r²SCAN", "program": "dft", "energy_above_hull_meV_per_atom": 5, "magnetic_order": "none"}, "notes_on_the_results": {"notes": ["By Löwdin's projections, Sn's valence shell holds 1.46 s and 3.05 p electrons, of which the p orbital along the axis of Vzz holds 1.02 electrons, and the two across it 1.02 each on average. These counts move charge from anions to cations, so they compare only between sites with like neighbours, and to about 0.03 electron. In our tests an imbalance of under 0.2 electron followed the gradient poorly. In a few test crystals an s electron was worth about +3.6 mm/s of shift, and a p electron −0.4."]}, "run_times": {"this_property": ["r²SCAN single point with electric field gradients (12 atoms, 1,152 k-points): 25 s on 16 vCPUs (AMD EPYC).", "r²SCAN single point with electric field gradients (12 atoms, 588 k-points): 42 s on 4 vCPUs (AMD EPYC).", "r²SCAN single point (12 atoms, 588 k-points): 55 s on 4 vCPUs (AMD EPYC).", "Together these used 13 vCPU-minutes."]}}